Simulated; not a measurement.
{"formula": "Ti3SiC2", "space_group": "P6_3/mmc", "property": "the elastic constants, and the bulk, shear and Young's moduli", "method": {"name": "small strains, starting from the crystal as relaxed in BEEF-vdW", "program": "VASP 6.6.1", "run_in": "BEEF-vdW", "as_run": ["VASP strained the relaxed crystal, in BEEF-vdW."], "in_general": "The cell is strained slightly along each independent direction, its atoms are relaxed, and the elastic constants are read from the stresses, in the ground state's own method and magnetic order. The moduli are Hill's means for a dense polycrystal at 0 K. They say how a perfect crystal gives at first, and nothing of when it yields or breaks. Our DFT code, VASP or ABINIT gives the forces and stresses, and our own scripts fit the constants to them. Outside our DFT code they also relax the atoms, and they correct VASP's stress for its cutoff."}, "notes": ["VASP strained the relaxed crystal, in BEEF-vdW."], "structure": {"cell": {"a": 3.071, "c": 17.699}, "sites": [["Ti", "2a", 0, 0, 0], ["Ti", "4f", "1/3", "2/3", 0.1352], ["Si", "2b", 0, 0, 0.25], ["C", "4f", "1/3", "2/3", 0.5724]], "relaxed_in": "BEEF-vdW", "starting_structure": "a measured one from the Crystallography Open Database"}, "values": {"bulk_modulus_in_GPa": 186, "shear_modulus_in_GPa": 141, "Young's_modulus_in_GPa": 338}, "notes_on_the_results": {"notes": ["Elastic constants in GPa (atoms relaxed under strains of about 2%, x along a and y in the plane of a and b): C₁₁ = 363, C₁₂ = 88.1, C₁₃ = 104, C₃₃ = 355, C₄₄ = 155.", "A polycrystal, by Hill's mean: bulk modulus 186 GPa, shear modulus 141 GPa, Young's modulus 338 GPa, Poisson's ratio 0.20."]}, "run_times": {"this_calculation": ["The learned potential PET-OMat, finite-difference Hessian to precondition DFT's relaxation, 4 runs (12 atoms): 8 to 9 s each on 4 vCPUs (Intel Xeon), summing to 34 s.", "VASP, BEEF-vdW relaxation in a fixed cell for the elastic constants, 4 runs (12 atoms, 1,444 k-points): from 9.7 min (2 steps) to 37 min (3 steps) on 16 vCPUs, summing to 82 min.", "Together these used 22 vCPU-hours."]}}